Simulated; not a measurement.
{"formula": "Ca2Pt4GaSn3", "space_group": "P-4m2", "property": "plasma frequency and Fermi velocity", "method": {"name": "r²SCAN", "program": "The DFT code and BoltzTraP2 26.3.1", "known_error": "In our tests on 28 metals, its plasma frequencies missed the measured ones by 13% in the median and were mostly too high, most of all in the magnets Fe and FeSn, at 1.7 and 2.6 times the measured."}, "notes": ["BoltzTraP2 interpolated the bands from 616 irreducible k-points. The sums over the Fermi surface are at 300 K, without spin–orbit coupling. The plasma frequency is Drude's, unscreened. All electrons are taken to have one mean free path λ, which isn't calculated. Correlations that make electrons heavier are left out."], "structure": {"cell": {"a": 4.426, "c": 10.936}, "sites": [["Ca", "2g", 0, 0.5, 0.2537], ["Pt", "1a", 0, 0, 0], ["Pt", "1b", 0.5, 0.5, 0], ["Pt", "2g", 0, 0.5, 0.6284], ["Ga", "1c", 0.5, 0.5, 0.5], ["Sn", "1d", 0, 0, 0.5], ["Sn", "2g", 0, 0.5, 0.8665]], "relaxed_in": "r²SCAN", "starting_structure": "a calculated one from the Alexandria database"}, "values": {"plasma_frequency_eV": 4.63, "rms_fermi_velocity_1e5_m_per_s": 6.2, "resistivity_times_mean_free_path_1e-16_ohm_m2": 14.6, "lowest_plasma_frequency_eV": 2.45, "highest_plasma_frequency_eV": 5.4, "resistivity_times_mean_free_path_along_best_axis_1e-16_ohm_m2": 10.9, "resistivity_times_mean_free_path_along_worst_axis_1e-16_ohm_m2": 48.5}, "ground_state": {"method": "r²SCAN", "program": "dft", "energy_above_hull_meV_per_atom": 60, "magnetic_order": "none"}, "notes_on_the_results": {"notes": ["The plasma frequency is 5.40 eV in the ab plane and 2.45 along c, with a root mean square of 4.63. On their own k-mesh, these sums have 0.46 states per eV and atom at the Fermi level.", "The resistivity times λ is 10.9 × 10⁻¹⁶ Ω m² in the ab plane and 48.5 along c, with a harmonic mean of 14.6."]}, "run_times": {"this_property": ["r²SCAN single point with band energies (10 atoms, 200 k-points, bands at 50 k-points): 31 s on 4 vCPUs (AMD EPYC).", "r²SCAN single point with band energies, 6 runs (10 atoms, 200 k-points): from 10 s (bands at 105 k-points) to 46 s (bands at 616 k-points) on 16 vCPUs (AMD EPYC), summing to 3.2 min.", "BoltzTraP2, band interpolation and Boltzmann transport, 4 runs (10 atoms, 8 bands): from 4 s (50 irreducible k-points) to 7 s (252 irreducible k-points) on 4 vCPUs (AMD EPYC), summing to 21 s.", "Together these used 54 vCPU-minutes."]}}